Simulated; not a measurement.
{"formula": "La2BiN", "space_group": "P4/nmm", "property": "surface energy and work function", "of": {"face": "(0 0 1)", "termination": "La, with Bi at 0.25 Å beneath it as cut"}, "method": {"name": "r²SCAN+rVV10 on a slab", "program": "dft", "known_error": "In our r²SCAN tests, work functions were 0.2 eV too low on average and up to 0.7 (37 faces of 16 crystals), and five elements' mean surface energies within 21% of measurement; compounds' are untested."}, "notes": ["The surface stress is rough: in our test on one face of a metal, it went from 0.8 to 1.9 N/m with the mesh and the thickness.", "The cut breaks 8.6 La–Bi (3.54 Å) bonds per nm², for the two new faces together.", "The slab is bare and stoichiometric. A learned potential (PET-OMat) chose its cut and starting positions, from which r²SCAN+rVV10 relaxed it. A reconstruction may have been missed, and no other thickness was tried.", "The values leave out spin–orbit coupling."], "caution": "The crystal's structure or ground state is in some doubt; see the notes after the results.", "structure": {"origin_choice": 2, "cell": {"a": 4.81, "c": 9.498}, "sites": [["La", "2a", 0.75, 0.25, 0], ["La", "2c", 0.25, 0.25, 0.3269], ["Bi", "2c", 0.25, 0.25, 0.6995], ["N", "2c", 0.25, 0.25, 0.0884]], "relaxed_in": "r²SCAN+rVV10", "starting_structure": "a calculated one from the Materials Project", "slab": {"atoms": 16, "thickness_A": 19.0, "surface_cell": {"a": 4.81, "b": 4.81, "gamma": 90.0}}}, "values": {"surface_energy_J_per_m2": 0.45, "work_function_eV": 3.61, "tensile_surface_stress_averaged_over_directions_N_per_m": 0.5, "outer_atoms_move_out_from_slab_middle_A": {"La": -0.05}}, "ground_state": {"method": "r²SCAN+rVV10", "program": "dft", "energy_above_hull_meV_per_atom": 0, "magnetic_order": "none"}, "notes_on_the_results": {"notes": ["The remaining notes are on the crystal's structure and ground state.", "The ground state's bands, in r²SCAN+rVV10, touch or overlap only slightly, and that functional can close a real gap.", "Spin–orbit coupling takes the ground state's density of states at the Fermi level from 0.06 to 0.10 per eV per atom."]}, "run_times": {"this_property": ["The learned potential PET-OMat, first guess at the structure, which DFT may not use (8 atoms): 8 s on 4 vCPUs (Intel Xeon).", "The learned potential PET-OMat, screening and relaxations of candidate slabs, 3 runs (at most 112 atoms): from 37 s (1 face) to 2.7 min (13 faces) on 16 vCPUs (AMD EPYC), summing to 4.0 min.", "r²SCAN+rVV10 relaxation in a fixed cell, 4 runs (cell with vacuum): from 25 s (16 atoms, 64 k-points, 4 steps) to 63 s (24 atoms, 32 k-points, 6 steps) on 16 vCPUs (AMD EPYC), summing to 3.2 min.", "r²SCAN+rVV10 single point, 7 runs: from 12 s (8 atoms, 1,008 k-points) to 70 s (24 atoms, 72 k-points, cell with vacuum) on 16 vCPUs (AMD EPYC), summing to 4.5 min.", "r²SCAN+rVV10 single point with band energies, 3 runs (24 atoms, 72 k-points, bands at 18 k-points, cell with vacuum): 54 s to 2.5 min each on 16 vCPUs, summing to 4.3 min.", "Together these used 4.3 vCPU-hours.", "These runs were for 4 cuts of its faces together."]}}